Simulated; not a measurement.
{"formula": "AgCuS", "space_group": "Pnma", "property": "band gap", "method": {"name": "HSE06, without phonons or spin–orbit coupling, but for the values that name the coupling", "program": "dft", "known_error": "In our tests on 80 compounds of Cu or Ag, HSE06 missed the measured gap by 0.35 eV on average, and was usually too narrow."}, "notes": ["The remaining notes are on the crystal's structure and ground state.", "A measured crystal that otherwise matches it is reported with a distortion to a lower symmetry, which the calculated one lacks."], "structure": {"cell": {"a": 8.156, "b": 3.98, "c": 6.577}, "sites": [["Ag", "4c", 0.0127, 0.25, 0.1787], ["Cu", "4c", 0.2401, 0.25, 0.8015], ["S", "4c", 0.2268, 0.25, 0.4519]], "relaxed_in": "r²SCAN", "starting_structure": "a measured one from the Crystallography Open Database"}, "values": {"band_gap_eV": 1.22, "gap_type": "direct", "valence_top_at": "Γ", "conduction_bottom_at": "Γ", "least_direct_gap_eV": 1.22, "band_gap_with_spin_orbit_eV": 1.22}, "measured": ["Measured on AgCuS (room-temperature orthorhombic (beta), Cmc21): band gap 0.9 eV (optical diffuse reflectance).", "Measured on AgCuS (room-temperature orthorhombic (beta), Cmc21): band gap 1.25 eV (powder, 300 K, diffuse reflectance)."], "ground_state": {"method": "r²SCAN", "program": "dft", "energy_above_hull_meV_per_atom": 17, "band_gap_eV": 0.65, "magnetic_order": "none"}, "notes_on_the_results": {"notes": ["Spin–orbit coupling doesn't change the gap in r²SCAN on this structure, and so is taken not to change HSE06's.", "The remaining notes are on the crystal's structure and ground state.", "The crystal's relaxation began in space group Pmc2_1 with 12 atoms in the primitive cell, and ended within 0.03 Å of the higher symmetry of space group Pnma."]}, "run_times": {"this_property": ["HSE06 single point with band energies (12 atoms, 72 k-points, bands at 2 k-points): 2.7 min on 16 vCPUs (Intel Xeon).", "r²SCAN+SOC single point with band energies (12 atoms, 72 k-points, with a search for the band edges): 3.0 min on 16 vCPUs (AMD EPYC).", "Together these used 91 vCPU-minutes.", "Of these, the runs added for a study of the band edges with spin–orbit coupling used 48 vCPU-minutes."]}}